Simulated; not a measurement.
{"material": "Ti₃Cu₄ on diamond(001)", "family": "contacts to diamond", "design": {"semiconductor": "diamond", "face": "(001)", "contact": "Ti3Cu4", "termination": null}, "name": "Ti₃Cu₄ on diamond(001)", "semiconductor": "diamond", "semiconductor_face": "(001)", "contact": "Ti3Cu4", "contact_structure": "relaxed from COD 1525233", "contact_space_group": "I4/mmm", "spin": "none, so any magnetic order is left out", "terminating_element": null, "segregated_element": null, "method": "Periodic cells of alternating semiconductor and contact, each with two interfaces and its own orientation of the contact, which takes the strain. The learned potential PET-MAD chose each cell's endings and arrangement. Our DFT code then relaxed all but the semiconductor's middle in r²SCAN (PAW, 480 eV). A barrier joins r²SCAN's Fermi level to the bulk's HSE06 band edges through the electrostatic potential in that middle, with spin–orbit coupling in the valence edge. It and the interface energy are means of the cell's two interfaces. The interface energy is against the bulk semiconductor and the strained contact, whose strain energy is the learned potential's, at the chemical potentials given, which are in the middle of any range that is left free, and against the pure element for any added atoms. That with no reservoir has each cell at the potentials that favour it least, of those that the two crystals allow. A relaxation has settled once its forces are under 0.12 eV/Å and the next step promises under 0.03 eV, or once they are under 0.35 eV/Å and two steps have gained under 0.03 eV.", "check_against_measurements": {"summary": "This method failed its comparison with measurements on such contacts. Against published hole barriers of 38 contacts on bare or terminated diamond, it was 0.62 eV off (root mean square), and 0.31 eV too high on average. The difference between two contacts or terminations was 0.66 eV off, which ties with the 0.67 eV of predicting none. Compounds and interface energies are unchecked. That comparison came before terminated faces were made to keep their order, and a rerun of most of those cases was no better. The calculated gap is 5.30 eV, against a measured 5.47 (as quoted by Baumann and Nemanich, Journal of Applied Physics 83, 2072, 1998). So these values are this method's, and aren't known to be a real contact's.", "properties": {}}, "notes": ["with one cell, the barrier is that of the arrangement found, and another search could give a different one", "every interface is clean and at 0 K; the search lets the outer 3 to 4 Å of each crystal mix, which for a reactive metal can take up most or all of the contact, as that may be only 11 Å thick", "the search is short and can miss the lowest arrangement, and the barriers have no image lowering or band bending", "the k-mesh is shifted to leave out the zone's centre, so states at a band's very edge aren't sampled; a negative barrier means that the Fermi level lies in the band, and its size is rough", "VASP supplied the band edges' small steps from the k-mesh to the true extrema, and the spin–orbit shift"], "electron_barrier_eV": 3.93, "hole_barrier_eV": 1.36, "hse06_band_gap_eV": 5.3, "interface_energy_J_per_m2": 2.83, "interface_energy_with_no_reservoir_J_per_m2": 3.02, "values_are": "means over the cells", "cells_without_a_result": 0, "barrier_standard_error_eV": 0.14, "barrier_standard_error_is": "from the 0.14 eV by which such a contact's cells usually scatter", "chemical_potentials_against_the_elements_eV": {"C": 0.0, "Ti": -0.16, "Cu": -0.12}, "cells": [{"contact_face": "(001)", "contact_strains_percent": [2.2, 2.2], "area_angstrom2": 50.7, "formula": "C143Cu30Ti30", "electron_barrier_eV": 3.93, "hole_barrier_eV": 1.36, "interface_energy_J_per_m2": 2.83, "rough_electron_barriers_at_the_semiconductors_upper_and_lower_faces_from_the_field_in_its_middle_eV": [4.01, 3.85], "k_mesh": [4, 4, 1], "largest_force_eV_per_angstrom": 0.314, "relaxation_settled": true, "thickest_mixed_layer_angstrom": 0.6, "contact_atoms": 60, "contact_atoms_over_3.6_angstrom_from_the_semiconductors": 39, "structure_from_the_learned_potential": {"lattice_angstrom": [[5.035, 5.035, 0.0], [-5.035, 5.035, 0.0], [-3.578, 0.379, 32.88]], "species": ["Cu", "Cu", "Cu", "Cu", "Cu", "Cu", "Cu", "Cu", "Cu", "Cu", "Ti", "Ti", "Ti", "C", "Ti", "C", "C", "Ti", "C", "C", "C", "C", "C", "C", "C", "C", "C", "C", "C", "C", "C", "C", "C", "C", "C", "C", "C", "C", "C", "C", "C", "C", "C", "C", "C", "C", "C", "C", "C", "C", "C", "C", "C", "C", "C", "C", "C", "C", "C", "C", "C", "C", "C", "C", "C", "C", "C", "C", "C", "C", "C", "C", "C", "C", "C", "C", "C", "C", "C", "C", "C", "C", "C", "C", "C", "C", "C", "C", "C", "C", "C", "C", "C", "C", "C", "C", "C", "C", "C", "C", "C", "C", "C", "C", "C", "C", "C", "C", "C", "C", "C", "C", "C", "C", "C", "C", "C", "C", "C", "C", "C", "C", "C", "C", "C", "C", "C", "C", "C", "C", "C", "C", "C", "C", "C", "C", "C", "C", "C", "C", "C", "C", "C", "C", "C", "C", "C", "C", "C", "C", "C", "C", "C", "Ti", "C", "C", "C", "C", "C", "Ti", "Ti", "Ti", "Ti", "Ti", "Ti", "Ti", "Ti", "Ti", "Cu", "Cu", "Cu", "Cu", "Cu", "Cu", "Cu", "Cu", "Cu", "Cu", "Ti", "Ti", "Ti", "Ti", "Ti", "Cu", "Cu", "Cu", "Cu", "Cu", "Cu", "Cu", "Cu", "Cu", "Cu", "Ti", "Ti", "Ti", "Ti", "Ti", "Ti", "Ti", "Ti", "Ti", "Ti"], "cartesian_positions_angstrom": [[2.024, 2.874, -11.519], [-4.219, 5.127, -11.444], [2.935, 6.012, -11.436], [-0.15, 6.88, -11.41], [-1.233, 4.092, -11.245], [-0.01, 2.231, -10.293], [1.576, 8.147, -10.192], [-2.185, 6.096, -10.15], [1.136, 4.595, -10.104], [3.88, 3.924, -10.061], [2.825, 6.282, -8.936], [-4.164, 5.165, -8.831], [-0.117, 6.423, -8.788], [0.257, 2.172, -8.413], [-1.455, 3.903, -8.391], [1.298, 7.742, -8.075], [1.34, 4.909, -8.053], [2.336, 2.825, -8.028], [3.877, 4.864, -7.98], [0.1, 4.996, -7.181], [2.466, 7.577, -7.15], [-2.614, 5.118, -7.143], [2.569, 4.994, -7.128], [-0.001, 7.6, -7.136], [0.092, 2.464, -7.056], [4.993, 4.998, -7.004], [0.016, 6.29, -6.288], [-2.488, 3.791, -6.262], [-2.553, 6.274, -6.266], [0.016, 3.773, -6.257], [2.542, 6.32, -6.248], [-0.007, 8.789, -6.204], [-0.007, 1.233, -6.188], [2.539, 3.798, -6.172], [-1.273, 6.298, -5.396], [1.279, 6.286, -5.358], [-1.251, 3.781, -5.354], [1.263, 1.266, -5.332], [1.288, 3.776, -5.332], [1.267, 8.806, -5.331], [-1.265, 8.793, -5.307], [-1.255, 1.271, -5.33], [-1.256, 5.042, -4.47], [-1.264, 7.541, -4.454], [1.261, 7.543, -4.444], [1.26, 5.037, -4.448], [-1.26, 2.525, -4.453], [1.264, 2.516, -4.443], [3.772, 5.037, -4.437], [-3.771, 5.035, -4.442], [0.0, 0.0, -3.561], [0.0, 2.518, -3.561], [-2.518, 2.518, -3.561], [-2.518, 5.036, -3.561], [2.518, 2.518, -3.561], [2.518, 5.036, -3.561], [0.0, 5.036, -3.561], [0.0, 7.553, -3.561], [0.0, 1.259, -2.67], [0.0, 3.777, -2.67], [-2.518, 3.777, -2.67], [-2.518, 6.294, -2.67], [2.518, 3.777, -2.67], [2.518, 6.294, -2.67], [0.0, 6.294, -2.67], [0.0, 8.812, -2.67], [-3.777, 3.777, -1.78], [1.259, 1.259, -1.78], [-1.259, 1.259, -1.78], [-1.259, 3.777, -1.78], [-1.259, 6.294, -1.78], [3.777, 3.777, -1.78], [1.259, 3.777, -1.78], [1.259, 6.294, -1.78], [-3.777, 5.036, -0.89], [1.259, 2.518, -0.89], [-1.259, 2.518, -0.89], [-1.259, 5.036, -0.89], [-1.259, 7.553, -0.89], [3.777, 5.036, -0.89], [1.259, 5.036, -0.89], [1.259, 7.553, -0.89], [-2.518, 2.518, 0.0], [-2.518, 5.036, 0.0], [0.0, 0.0, 0.0], [0.0, 2.518, 0.0], [0.0, 5.036, 0.0], [0.0, 7.553, 0.0], [2.518, 2.518, 0.0], [2.518, 5.036, 0.0], [-2.518, 3.777, 0.89], [-2.518, 6.294, 0.89], [0.0, 1.259, 0.89], [0.0, 3.777, 0.89], [0.0, 6.294, 0.89], [0.0, 8.812, 0.89], [2.518, 3.777, 0.89], [2.518, 6.294, 0.89], [-1.259, 1.259, 1.78], [-1.259, 3.777, 1.78], [-3.777, 3.777, 1.78], [1.259, 1.259, 1.78], [1.259, 3.777, 1.78], [1.259, 6.294, 1.78], [-1.259, 6.294, 1.78], [3.777, 3.777, 1.78], [-1.259, 2.518, 2.67], [-1.259, 5.036, 2.67], [-3.777, 5.036, 2.67], [1.259, 2.518, 2.67], [1.259, 5.036, 2.67], [1.259, 7.553, 2.67], [-1.259, 7.553, 2.67], [3.777, 5.036, 2.67], [0.0, 0.0, 3.561], [0.0, 2.518, 3.561], [-2.518, 2.518, 3.561], [-2.518, 5.036, 3.561], [2.518, 2.518, 3.561], [2.518, 5.036, 3.561], [0.0, 5.036, 3.561], [0.0, 7.553, 3.561], [0.007, 3.775, 4.425], [-0.004, 1.26, 4.445], [-2.524, 6.293, 4.439], [-2.535, 3.771, 4.45], [2.517, 3.775, 4.455], [0.005, 6.313, 4.454], [-0.006, 8.801, 4.465], [2.525, 6.298, 4.469], [-1.27, 3.793, 5.292], [-3.781, 6.294, 5.316], [1.274, 3.777, 5.32], [-1.28, 6.27, 5.32], [3.778, 6.304, 5.348], [-1.267, 8.802, 5.379], [1.291, 6.302, 5.369], [1.241, 8.828, 5.377], [-1.242, 5.009, 6.151], [-3.814, 5.068, 6.194], [-1.217, 2.56, 6.212], [1.242, 2.52, 6.216], [1.268, 5.014, 6.231], [-1.301, 7.497, 6.287], [3.768, 5.044, 6.306], [1.242, 7.562, 6.332], [-0.056, 5.0, 6.985], [0.025, 2.609, 7.038], [-2.602, 7.426, 7.126], [-4.97, 5.107, 7.14], [2.491, 5.025, 7.139], [-2.38, 2.754, 7.163], [-0.088, 7.37, 7.183], [-2.541, 5.141, 7.961], [-0.274, 6.076, 8.009], [-1.95, 3.221, 8.464], [0.381, 9.661, 8.482], [2.401, 5.324, 8.525], [2.134, 2.15, 8.539], [-1.432, 8.629, 8.584], [-0.717, 1.465, 8.677], [0.45, 4.015, 8.706], [1.222, 7.359, 8.827], [-0.842, 6.3, 10.178], [1.441, 2.289, 10.441], [0.413, 9.46, 10.473], [-1.704, 3.389, 10.472], [2.359, 5.338, 10.523], [1.214, 7.322, 11.742], [0.304, 4.367, 11.761], [-1.58, 8.365, 11.778], [-0.651, 1.375, 11.808], [-2.666, 5.381, 11.854], [2.35, 5.35, 13.093], [1.365, 2.378, 13.066], [0.36, 9.401, 13.088], [-0.693, 6.342, 13.017], [-1.748, 3.332, 13.076], [1.317, 7.359, 14.38], [0.306, 4.352, 14.379], [-0.668, 1.341, 14.396], [-1.665, 8.376, 14.387], [-2.693, 5.376, 14.433], [2.342, 5.354, 15.72], [1.336, 2.365, 15.734], [0.331, 9.388, 15.73], [-0.668, 6.366, 15.736], [-1.702, 3.336, 15.728], [1.327, 7.38, 16.992], [0.32, 4.355, 16.991], [-0.673, 1.337, 16.992], [-1.684, 8.372, 16.99], [-2.686, 5.369, 17.005], [2.326, 5.357, 18.364], [1.35, 2.327, 18.397], [0.318, 9.394, 18.37], [-0.688, 6.367, 18.406], [-1.673, 3.352, 18.376], [1.317, 7.435, 20.041], [0.365, 4.341, 20.112], [-0.691, 1.295, 20.017], [-1.696, 8.411, 20.108], [-2.702, 5.316, 20.135]]}, "structure_relaxed_in_r2scan": {"lattice_angstrom": [[5.035, 5.035, 0.0], [-5.035, 5.035, 0.0], [-3.427, 0.297, 32.92]], "species": ["Cu", "Cu", "Cu", "Cu", "Cu", "Cu", "Cu", "Cu", "Cu", "Cu", "Ti", "Ti", "Ti", "C", "Ti", "C", "C", "Ti", "C", "C", "C", "C", "C", "C", "C", "C", "C", "C", "C", "C", "C", "C", "C", "C", "C", "C", "C", "C", "C", "C", "C", "C", "C", "C", "C", "C", "C", "C", "C", "C", "C", "C", "C", "C", "C", "C", "C", "C", "C", "C", "C", "C", "C", "C", "C", "C", "C", "C", "C", "C", "C", "C", "C", "C", "C", "C", "C", "C", "C", "C", "C", "C", "C", "C", "C", "C", "C", "C", "C", "C", "C", "C", "C", "C", "C", "C", "C", "C", "C", "C", "C", "C", "C", "C", "C", "C", "C", "C", "C", "C", "C", "C", "C", "C", "C", "C", "C", "C", "C", "C", "C", "C", "C", "C", "C", "C", "C", "C", "C", "C", "C", "C", "C", "C", "C", "C", "C", "C", "C", "C", "C", "C", "C", "C", "C", "C", "C", "C", "C", "C", "C", "C", "C", "Ti", "C", "C", "C", "C", "C", "Ti", "Ti", "Ti", "Ti", "Ti", "Ti", "Ti", "Ti", "Ti", "Cu", "Cu", "Cu", "Cu", "Cu", "Cu", "Cu", "Cu", "Cu", "Cu", "Ti", "Ti", "Ti", "Ti", "Ti", "Cu", "Cu", "Cu", "Cu", "Cu", "Cu", "Cu", "Cu", "Cu", "Cu", "Ti", "Ti", "Ti", "Ti", "Ti", "Ti", "Ti", "Ti", "Ti", "Ti"], "cartesian_positions_angstrom": [[1.98, 2.893, -11.572], [-4.25, 5.062, -11.466], [2.788, 5.992, -11.433], [-0.249, 7.058, -11.486], [-1.25, 3.996, -11.219], [-0.042, 2.05, -10.26], [1.59, 8.121, -10.213], [-2.213, 6.055, -10.239], [1.085, 4.276, -9.889], [3.851, 3.975, -10.041], [2.761, 6.25, -8.94], [-4.052, 5.092, -8.762], [-0.077, 6.478, -8.944], [0.51, 2.298, -8.419], [-1.292, 3.854, -8.397], [1.276, 7.698, -8.028], [1.277, 4.985, -8.011], [2.537, 2.76, -7.91], [3.843, 4.864, -7.994], [0.08, 5.03, -7.148], [2.467, 7.564, -7.142], [-2.635, 5.069, -7.147], [2.544, 4.988, -7.136], [-0.03, 7.553, -7.125], [0.109, 2.486, -7.086], [4.965, 4.996, -7.031], [0.003, 6.29, -6.251], [-2.486, 3.785, -6.268], [-2.538, 6.254, -6.272], [0.028, 3.766, -6.248], [2.527, 6.309, -6.243], [-0.013, 8.79, -6.216], [-0.017, 1.247, -6.216], [2.521, 3.805, -6.156], [-1.274, 6.282, -5.372], [1.261, 6.288, -5.346], [-1.245, 3.773, -5.35], [1.266, 1.262, -5.347], [1.277, 3.786, -5.322], [1.249, 8.805, -5.34], [-1.265, 8.808, -5.318], [-1.266, 1.267, -5.336], [-1.258, 5.032, -4.461], [-1.264, 7.543, -4.458], [1.266, 7.55, -4.452], [1.258, 5.04, -4.44], [-1.259, 2.517, -4.449], [1.257, 2.516, -4.449], [3.778, 5.041, -4.44], [-3.773, 5.032, -4.455], [0.0, 0.0, -3.561], [0.0, 2.518, -3.561], [-2.518, 2.518, -3.561], [-2.518, 5.036, -3.561], [2.518, 2.518, -3.561], [2.518, 5.036, -3.561], [0.0, 5.036, -3.561], [0.0, 7.553, -3.561], [0.0, 1.259, -2.67], [0.0, 3.777, -2.67], [-2.518, 3.777, -2.67], [-2.518, 6.294, -2.67], [2.518, 3.777, -2.67], [2.518, 6.294, -2.67], [0.0, 6.294, -2.67], [0.0, 8.812, -2.67], [-3.777, 3.777, -1.78], [1.259, 1.259, -1.78], [-1.259, 1.259, -1.78], [-1.259, 3.777, -1.78], [-1.259, 6.294, -1.78], [3.777, 3.777, -1.78], [1.259, 3.777, -1.78], [1.259, 6.294, -1.78], [-3.777, 5.036, -0.89], [1.259, 2.518, -0.89], [-1.259, 2.518, -0.89], [-1.259, 5.036, -0.89], [-1.259, 7.553, -0.89], [3.777, 5.036, -0.89], [1.259, 5.036, -0.89], [1.259, 7.553, -0.89], [-2.518, 2.518, 0.0], [-2.518, 5.036, 0.0], [0.0, 0.0, 0.0], [0.0, 2.518, 0.0], [0.0, 5.036, 0.0], [0.0, 7.553, 0.0], [2.518, 2.518, 0.0], [2.518, 5.036, 0.0], [-2.518, 3.777, 0.89], [-2.518, 6.294, 0.89], [0.0, 1.259, 0.89], [0.0, 3.777, 0.89], [0.0, 6.294, 0.89], [0.0, 8.812, 0.89], [2.518, 3.777, 0.89], [2.518, 6.294, 0.89], [-1.259, 1.259, 1.78], [-1.259, 3.777, 1.78], [-3.777, 3.777, 1.78], [1.259, 1.259, 1.78], [1.259, 3.777, 1.78], [1.259, 6.294, 1.78], [-1.259, 6.294, 1.78], [3.777, 3.777, 1.78], [-1.259, 2.518, 2.67], [-1.259, 5.036, 2.67], [-3.777, 5.036, 2.67], [1.259, 2.518, 2.67], [1.259, 5.036, 2.67], [1.259, 7.553, 2.67], [-1.259, 7.553, 2.67], [3.777, 5.036, 2.67], [0.0, 0.0, 3.561], [0.0, 2.518, 3.561], [-2.518, 2.518, 3.561], [-2.518, 5.036, 3.561], [2.518, 2.518, 3.561], [2.518, 5.036, 3.561], [0.0, 5.036, 3.561], [0.0, 7.553, 3.561], [0.003, 3.777, 4.432], [-0.002, 1.259, 4.449], [-2.522, 6.293, 4.445], [-2.528, 3.77, 4.446], [2.525, 3.774, 4.456], [0.004, 6.306, 4.457], [-0.005, 8.803, 4.472], [2.524, 6.297, 4.464], [-1.27, 3.791, 5.285], [-3.783, 6.295, 5.328], [1.272, 3.778, 5.32], [-1.272, 6.268, 5.325], [3.782, 6.299, 5.35], [-1.259, 8.798, 5.378], [1.282, 6.308, 5.366], [1.246, 8.828, 5.383], [-1.242, 5.002, 6.16], [-3.803, 5.07, 6.226], [-1.22, 2.555, 6.207], [1.243, 2.53, 6.221], [1.269, 5.018, 6.237], [-1.286, 7.494, 6.284], [3.776, 5.034, 6.311], [1.259, 7.562, 6.329], [-0.049, 4.974, 6.977], [0.017, 2.628, 7.034], [-2.601, 7.448, 7.127], [-4.962, 5.1, 7.155], [2.494, 5.049, 7.133], [-2.39, 2.727, 7.138], [-0.06, 7.356, 7.174], [-2.489, 5.162, 7.932], [-0.246, 6.064, 8.03], [-1.984, 3.157, 8.45], [0.4, 9.627, 8.496], [2.462, 5.293, 8.528], [2.105, 2.163, 8.544], [-1.386, 8.576, 8.58], [-0.602, 1.462, 8.694], [0.517, 4.103, 8.738], [1.238, 7.26, 8.865], [-0.768, 6.221, 10.242], [1.533, 2.196, 10.439], [0.483, 9.388, 10.463], [-1.624, 3.352, 10.415], [2.425, 5.34, 10.54], [1.31, 7.303, 11.78], [0.414, 4.261, 11.783], [-1.529, 8.319, 11.799], [-0.561, 1.309, 11.81], [-2.596, 5.277, 11.897], [2.434, 5.302, 13.104], [1.448, 2.282, 13.084], [0.417, 9.35, 13.102], [-0.604, 6.272, 13.026], [-1.642, 3.248, 13.075], [1.393, 7.301, 14.414], [0.396, 4.282, 14.407], [-0.59, 1.278, 14.431], [-1.586, 8.308, 14.416], [-2.604, 5.293, 14.46], [2.422, 5.285, 15.751], [1.421, 2.29, 15.768], [0.406, 9.328, 15.766], [-0.59, 6.295, 15.768], [-1.62, 3.266, 15.763], [1.412, 7.306, 17.026], [0.396, 4.283, 17.027], [-0.597, 1.272, 17.032], [-1.602, 8.307, 17.029], [-2.612, 5.298, 17.037], [2.409, 5.292, 18.415], [1.425, 2.259, 18.454], [0.42, 9.32, 18.428], [-0.621, 6.3, 18.46], [-1.608, 3.298, 18.449], [1.404, 7.345, 20.079], [0.432, 4.314, 20.097], [-0.608, 1.205, 20.042], [-1.6, 8.335, 20.107], [-2.643, 5.266, 20.194]]}}], "notes_on_the_results": {"notes": ["the search could add or remove atoms at the chemical potentials given, as if from a reservoir, and the interface energy includes what that gained; had the two crystals been their only source, with pure elements left over, the same cells would give 3.02 J/m², or less if those elements reacted in turn"]}, "run_times": ["structure search with the learned potential PET-MAD (203 atoms): 1,545 s on 16 vCPUs (AMD EPYC).", "r²SCAN relaxation in our DFT code (203 atoms): 417 s on 16 vCPUs (AMD EPYC).", "r²SCAN single point in our DFT code (203 atoms): 809 s on 16 vCPUs (AMD EPYC)."]}